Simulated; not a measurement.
{"series": "Core levels after a step on bare W(110): AlL₃ dissociates at its bond to L", "what_changes": "the ligand L", "about": "These values are gathered from the members' own records, and the series may have further members that aren't given here. A pair of members is compared in the methods that have both. The methods disagree on it if two put it in opposite orders, each by more than any stated margin, and it's otherwise too close to tell if one is within that margin. Signs are counted likewise. A percentage is null where the mean size is within the margin. Agreement between methods doesn't show that they're right.", "quantities": [{"quantity": "Al 2p3/2 binding energy from the Fermi level, in eV", "methods_and_checks": ["Plane-wave PAW DFT in VASP 6.6.1, as the difference of total energies with and without a core hole, corrected on a surface for the hole's periodic images. Each functional takes the same structure, which r²SCAN+rVV10 in our DFT code relaxed, mostly from a learned potential's proposal. Each element's binding energies are tied to one measured line, so the functionals' agreement on their size shows little, and it's their changes between members that test them. The runs have a frozen core, and on our test molecules r²SCAN's 2p shifts of Al, Si, P and S were on average 6 to 7% larger than all-electron PySCF's, by up to 0.6 eV, and some metals' were off by as large a share or more. A small shift whose initial- and final-state parts nearly cancel can be off by a larger one. A member with unlike atoms of an element gives the sort that its note names. Unless the quantity names an element, that atom can be of another element from one member to the next, as the one that binds comes first. Outside metals each face has its own zero, its vacuum level, so a change of binding energy between faces includes that of their potentials, and spectra wouldn't show it as it stands. Members can differ in their site and coverage, and their own records have the known errors."], "members": [{"member": "Cl (monomer)", "note": "2p3/2 of Al in AlCl2, bonded to 2 Cl, and to 4 W of the surface; its sort is unchecked against measurements", "r²SCAN": 72.98, "RPBE": 73.0, "PBEsol": 73.0}, {"member": "Me (monomer)", "note": "2p3/2 of Al in C2H6Al, bonded to 2 C, and to 4 W of the surface; its sort is unchecked against measurements", "r²SCAN": 72.17, "RPBE": 72.25, "PBEsol": 72.26}], "agreement": {"margin": 0.1, "all methods": {"on_each_member's_sign": {"agree": 2, "disagree": 0}, "on_each_pair's_order": {"agree": 1, "disagree": 0}}, "RPBE against r²SCAN": {"on_each_member's_sign": {"agree": 2, "disagree": 0}, "on_each_pair's_order": {"agree": 1, "disagree": 0}, "mean_difference": 0.05, "mean_absolute_difference_as_percent_of_the_mean_size": 0.1, "mean_absolute_difference_in_changes_between_members_as_percent_of_their_mean_size": 7.4}, "PBEsol against r²SCAN": {"on_each_member's_sign": {"agree": 2, "disagree": 0}, "on_each_pair's_order": {"agree": 1, "disagree": 0}, "mean_difference": 0.055, "mean_absolute_difference_as_percent_of_the_mean_size": 0.1, "mean_absolute_difference_in_changes_between_members_as_percent_of_their_mean_size": 8.6}}}, {"quantity": "shift from the substrate's own line, of a surface atom that the species has changed, in eV", "methods_and_checks": ["Plane-wave PAW DFT in VASP 6.6.1, as the difference of total energies with and without a core hole, corrected on a surface for the hole's periodic images. Each functional takes the same structure, which r²SCAN+rVV10 in our DFT code relaxed, mostly from a learned potential's proposal. Each element's binding energies are tied to one measured line, so the functionals' agreement on their size shows little, and it's their changes between members that test them. The runs have a frozen core, and on our test molecules r²SCAN's 2p shifts of Al, Si, P and S were on average 6 to 7% larger than all-electron PySCF's, by up to 0.6 eV, and some metals' were off by as large a share or more. A small shift whose initial- and final-state parts nearly cancel can be off by a larger one. A member with unlike atoms of an element gives the sort that its note names. Unless the quantity names an element, that atom can be of another element from one member to the next, as the one that binds comes first. Outside metals each face has its own zero, its vacuum level, so a change of binding energy between faces includes that of their potentials, and spectra wouldn't show it as it stands. Members can differ in their site and coverage, and their own records have the known errors."], "members": [{"member": "Cl (monomer)", "note": "4f7/2 of surface W bonded to 10 W, and to Cl of the species; its sort is unchecked against measurements", "r²SCAN": -0.16, "RPBE": -0.15, "PBEsol": -0.14}, {"member": "Me (monomer)", "note": "4f7/2 of surface W bonded to 10 W, and to C of the species; its sort is unchecked against measurements", "r²SCAN": -0.19, "RPBE": -0.18, "PBEsol": -0.17}], "agreement": {"margin": 0.1, "all methods": {"on_each_member's_sign": {"agree": 2, "disagree": 0}, "on_each_pair's_order": {"agree": 0, "disagree": 0, "too_close_to_tell": 1}}, "RPBE against r²SCAN": {"on_each_member's_sign": {"agree": 2, "disagree": 0}, "on_each_pair's_order": {"agree": 0, "disagree": 0, "too_close_to_tell": 1}, "mean_difference": 0.01, "mean_absolute_difference_as_percent_of_the_mean_size": 5.7, "mean_absolute_difference_in_changes_between_members_as_percent_of_their_mean_size": null}, "PBEsol against r²SCAN": {"on_each_member's_sign": {"agree": 2, "disagree": 0}, "on_each_pair's_order": {"agree": 0, "disagree": 0, "too_close_to_tell": 1}, "mean_difference": 0.02, "mean_absolute_difference_as_percent_of_the_mean_size": 11.4, "mean_absolute_difference_in_changes_between_members_as_percent_of_their_mean_size": null}}}]}